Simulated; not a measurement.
{"material": "AlN with B on 8.33% of the cation sites and Y on 8.33% of the cation sites, stress-free", "wanted": "its permittivity, stiffness and piezoelectric constants", "series": ["AlN with n B on cation sites and n Y on cation sites, in a cell of 48 formula units, stress-free: the number n changes", "AlN with 4 X on cation sites and 4 Y on cation sites, in a cell of 48 formula units, stress-free: the element X changes", "AlN with 4 B on cation sites and 4 X on cation sites, in a cell of 48 formula units, stress-free: the element X changes"], "method": "Plane-wave PAW DFT in our DFT code, at 0 K, in a neutral periodic cell of 48 formula units, Al40B4Y4N48, with a smooth cutoff centred at 570 eV (510 in HSE06). Structures were searched with the learned potential PET-MAD, and relaxed on the forces of r²SCAN+rVV10. The cations are in one fixed quasi-random arrangement. The cell's a and c are relaxed, and it keeps its hexagonal shape. Values in r²SCAN, PBEsol, LDA and HSE06 are each relaxed again in that functional, on its own lattice. Gaps are between the last filled and the first empty level on four k-points that include Γ, after a search for lower electronic states. Optical permittivities and Born charges are by perturbation theory, on k-points that our DFT code refines. The ions' harmonic response, the stiffness and the Berry phases are by finite differences on the k-point (¼, ¼, ¼), and in HSE06 on those four points.", "definitions": "Permittivities are relative and at fixed strain, stiffnesses are at fixed field, and piezoelectric constants are the proper ones. All are those of one domain, with no part from moving walls, hopping defects or a change of phase. Axis 3 is c, from a cation to the anion that it bonds along c, and the tensors are averaged about it. d33f = e33/C33 and e31f = e31 − e33·C13/C33 are a clamped film's, kt² = e33²/(e33² + ε₀·ε33·C33), and the sound speed is the longitudinal one at open circuit. The effective polar frequency is that at which one vibration with all the Born charges' strength would give the ions' part of the permittivity. The shifts are means along axis 3, for a field or a strain along it, and linearity is tested only there. Coordinations are Hoppe's effective ones.", "known_errors": ["Mean errors of r²SCAN+rVV10 against measurements at room temperature, with marks that were set beforehand: undoped wurtzites' stiffness, 5% on 15 values (mark 10%); undoped wurtzites' piezoelectric constants, 17% on 6 values (mark 20%); undoped wurtzites' static permittivity, 8% on 5 values (mark 15%); AlScN's stiffness, 5% on 14 values (mark 10%) and 8% on 6 changes with doping (mark 50%); AlScN's piezoelectric constants e, 10% on 11 values (mark 20%) and 22% on 2 changes with doping (mark 50%); AlScN's piezoelectric constants d, 13% on 7 values (mark 30%); d33 in wurtzite alloys other than AlScN, 57% on 4 values (mark 30%), which misses; their gain in d33, 37% on 6 changes with doping (mark 50%); AlN alloys' coupling, 36% on 7 values (mark 30%) and 65% on 2 changes with doping (mark 50%), which misses; AlN alloys' sound speed, 6% on 5 values (mark 7%) and 20% on 3 changes with doping (mark 50%); AlN alloys' static permittivity, 19% on 8 values (mark 20%); wurtzites' optical permittivity, 12% on 11 values (mark 10%) and 37% on 5 changes with doping (mark 50%), which misses.", "For AlN and its alloys alone, the sizes were off by these amounts: static permittivity −35 to +15% (9 values); constants e −13 to +24% (14 values); constants d −22 to +28% (9 values); coupling −4 to +94% (7 values); stiffness −16 to +14% (19 values); optical permittivity −6 to −3% (3 values).", "Most alloys' measured values are films' or resonators', and laboratories differ by up to about half, so that error may not all be the method's. Strained films, GaN's piezoelectric constants and hosts other than AlN, GaN and ZnO weren't checked against measurements.", "Against denser k-meshes, in three alloys, the semilocal permittivities, stiffnesses and e33 moved by 0.2% at most, and the shears' e by under 2%.", "In 8 polar cells VASP, along our DFT code's patterns of shifts, differed on average by 12.6% in the ions' part of ε33, 1.2% in e33 and 0.3% in C33.", "In 12 nitride alloys, the standard deviation between two or three quasi-random arrangements was 0 to 8% in e33, 1 to 12% in d33f and 0 to 5% in ε33."], "phases": {"wurtzite": {"static_permittivity_33": {"r²SCAN+rVV10": 10.7, "r²SCAN": 10.71, "PBEsol": 11.6, "LDA": 11.22, "HSE06": 10.57}, "static_permittivity_11": {"r²SCAN+rVV10": 9.36, "r²SCAN": 9.36, "PBEsol": 10.32, "LDA": 9.57, "HSE06": 9.14}, "optical_permittivity_33": {"r²SCAN+rVV10": 4.69, "r²SCAN": 4.67, "PBEsol": 5.13, "LDA": 5.05, "HSE06": 4.56}, "optical_permittivity_11": {"r²SCAN+rVV10": 4.59, "r²SCAN": 4.57, "PBEsol": 5.01, "LDA": 4.93, "HSE06": 4.46}, "e33_C_per_m2": {"r²SCAN+rVV10": 1.72, "r²SCAN": 1.67, "PBEsol": 1.84, "LDA": 1.81, "HSE06": 1.75}, "e31_C_per_m2": {"r²SCAN+rVV10": -0.47, "r²SCAN": -0.46, "PBEsol": -0.29, "LDA": -0.6, "HSE06": -0.49}, "e15_C_per_m2": {"r²SCAN+rVV10": -0.33, "r²SCAN": -0.31, "PBEsol": -0.3, "LDA": -0.43, "HSE06": -0.34}, "d33_pm_per_V": {"r²SCAN+rVV10": 7.4, "r²SCAN": 7.1, "PBEsol": 8.5, "LDA": 8.2, "HSE06": 7.7}, "d31_pm_per_V": {"r²SCAN+rVV10": -2.9, "r²SCAN": -2.8, "PBEsol": -3.3, "LDA": -3.4, "HSE06": -3.1}, "d15_pm_per_V": {"r²SCAN+rVV10": -3.3, "r²SCAN": -3.0, "PBEsol": -3.2, "LDA": -4.4, "HSE06": -3.3}, "d33f_pm_per_V": {"r²SCAN+rVV10": 5.24, "r²SCAN": 5.11, "PBEsol": 6.04, "LDA": 5.55, "HSE06": 5.39}, "e31f_C_per_m2": {"r²SCAN+rVV10": -1.1, "r²SCAN": -1.06, "PBEsol": -0.98, "LDA": -1.3, "HSE06": -1.15}, "thickness_coupling_kt2_percent": {"r²SCAN+rVV10": 8.7, "r²SCAN": 8.2, "PBEsol": 9.7, "LDA": 9.2, "HSE06": 9.2}, "C33_GPa": {"r²SCAN+rVV10": 328, "r²SCAN": 326, "PBEsol": 304, "LDA": 326, "HSE06": 325}, "C11_GPa": {"r²SCAN+rVV10": 334, "r²SCAN": 334, "PBEsol": 285, "LDA": 342, "HSE06": 335}, "C12_GPa": {"r²SCAN+rVV10": 129, "r²SCAN": 128, "PBEsol": 103, "LDA": 141, "HSE06": 130}, "C13_GPa": {"r²SCAN+rVV10": 120, "r²SCAN": 118, "PBEsol": 115, "LDA": 126, "HSE06": 121}, "C44_GPa": {"r²SCAN+rVV10": 102, "r²SCAN": 103, "PBEsol": 93, "LDA": 98, "HSE06": 104}, "sound_speed_along_c_km_per_s": {"r²SCAN+rVV10": 10.09, "r²SCAN": 10.07, "PBEsol": 9.79, "LDA": 9.97, "HSE06": 10.07}, "gap_eV": {"r²SCAN+rVV10": 3.95, "r²SCAN": 3.97, "PBEsol": 3.29, "LDA": 3.39, "HSE06": 4.74}, "lattice_constants_A": {"r²SCAN+rVV10": [3.138, 4.949], "r²SCAN": [3.142, 4.955], "PBEsol": [3.143, 4.953], "LDA": [3.111, 4.921], "HSE06": [3.139, 4.94]}, "what_explains_them_in_r²SCAN+rVV10": {"c_over_a": 1.577, "mean_u": 0.3828, "least_and_most_buckling_of_a_column_A": [0.39, 0.82], "volume_per_cation_site_A3": 21.1, "density_g_per_cm3": 3.526, "by_element": {"Al": {"coordination": 4.0, "bond_A": 1.896, "bader_charge_e": 2.49, "born_charge_11_33_e": [2.57, 2.74], "shift_against_N_pm_per_MV_per_cm": 0.24, "shift_against_N_pm_per_percent_of_strain": 0.97}, "B": {"coordination": 3.4, "bond_A": 1.597, "bader_charge_e": 2.2, "born_charge_11_33_e": [2.31, 2.42], "shift_against_N_pm_per_MV_per_cm": 0.19, "shift_against_N_pm_per_percent_of_strain": 0.04}, "Y": {"coordination": 4.0, "bond_A": 2.176, "bader_charge_e": 1.96, "born_charge_11_33_e": [3.26, 3.26], "shift_against_N_pm_per_MV_per_cm": 0.35, "shift_against_N_pm_per_percent_of_strain": 2.21}, "N": {"coordination": 3.4, "bond_A": 1.843, "bader_charge_e": -2.43, "born_charge_11_33_e": [-2.61, -2.75]}}, "largest_shear_stress_that_the_held_shape_leaves_GPa": 1.0, "effective_polar_frequency_11_33_per_cm": [605, 569], "ions'_part_of_the_permittivity_33": {"linear": 6.01, "between fields of ±1 MV/cm": 6.0}, "with_the_ions_clamped": {"e33_C_per_m2": -0.47, "C33_GPa": 454}, "ions'_part_of_e33_C_per_m2": {"linear": 2.18, "between strains of ±0.5%": 2.19}}}}, "changes": {"from": "AlN, stress-free", "the wurtzite phase's static permittivity along c": {"r²SCAN+rVV10": 1.55, "r²SCAN": 1.54, "PBEsol": 1.81, "LDA": 1.69, "HSE06": 1.42, "methods_agree_on_the_sign": "yes"}, "the wurtzite phase's e33, in C/m²": {"r²SCAN+rVV10": 0.21, "r²SCAN": 0.21, "PBEsol": 0.25, "LDA": 0.17, "HSE06": 0.22, "methods_agree_on_the_sign": "yes"}, "the wurtzite phase's d33 with its plane clamped, in pm/V": {"r²SCAN+rVV10": 1.32, "r²SCAN": 1.3, "PBEsol": 1.56, "LDA": 1.12, "HSE06": 1.37, "methods_agree_on_the_sign": "yes"}, "the wurtzite phase's thickness coupling kt², in %": {"r²SCAN+rVV10": 1.9, "r²SCAN": 1.8, "PBEsol": 2.1, "LDA": 1.3, "HSE06": 2.1, "methods_agree_on_the_sign": "yes"}, "the wurtzite phase's C33, in GPa": {"r²SCAN+rVV10": -56, "r²SCAN": -58, "PBEsol": -50, "LDA": -45, "HSE06": -56, "methods_agree_on_the_sign": "yes"}}, "r²SCAN+rVV10_structure_of_the_wurtzite_phase": {"cell_A": [[9.413, 0.0, 0.0], [0.0, 10.87, 0.0], [0.0, 0.0, 9.897]], "fractional_positions": {"Al": "0.9965 0.0023 0.0011; 0.1656 0.2464 0.0025; 0.0007 0.1604 0.2523; 0.1745 0.4103 0.2411; 0.0029 0.9998 0.5007; 0.1674 0.2462 0.4971; 0.0052 0.1644 0.7495; 0.1488 0.4176 0.7602; 0.0040 0.5074 0.9992; 0.1553 0.7639 0.9967; 0.0025 0.6802 0.2511; 0.1699 0.9265 0.2557; 0.0037 0.5025 0.5034; 0.1769 0.7585 0.5094; 0.9982 0.6695 0.7521; 0.1746 0.9208 0.7452; 0.3368 0.0050 0.9985; 0.5013 0.2388 0.9973; 0.3329 0.1635 0.2543; 0.4975 0.4005 0.2381; 0.5095 0.2435 0.4957; 0.3355 0.1741 0.7442; 0.3332 0.4909 0.9580; 0.4979 0.7640 0.9763; 0.4930 0.9272 0.2437; 0.4944 0.7650 0.5197; 0.5045 0.9272 0.7476; 0.8340 0.2388 0.9952; 0.6681 0.1561 0.2420; 0.6655 0.0006 0.4969; 0.8355 0.2468 0.5060; 0.6717 0.1617 0.7550; 0.8328 0.4125 0.7534; 0.6617 0.4990 0.9849; 0.8269 0.7563 0.9945; 0.8343 0.9205 0.2411; 0.6691 0.4915 0.5116; 0.8354 0.7525 0.5099; 0.6583 0.6688 0.7445; 0.8296 0.9212 0.7544", "B": "0.3366 0.0063 0.5058; 0.5467 0.3870 0.7679; 0.2827 0.6592 0.7859; 0.6644 0.0013 0.0016", "Y": "0.3214 0.6556 0.2282; 0.3495 0.5016 0.5370; 0.8379 0.4142 0.2409; 0.6548 0.6721 0.2524", "N": "0.0023 0.0009 0.1933; 0.1641 0.2431 0.1953; 0.9996 0.1651 0.4443; 0.1619 0.4118 0.4357; 0.0012 0.9977 0.6918; 0.1683 0.2563 0.6885; 0.0027 0.1643 0.9384; 0.1538 0.4082 0.9447; 0.0300 0.5199 0.1872; 0.1472 0.7735 0.1838; 0.0058 0.6735 0.4475; 0.1862 0.9304 0.4535; 0.9902 0.5036 0.6953; 0.1776 0.7458 0.7069; 0.9949 0.6728 0.9395; 0.1679 0.9263 0.9353; 0.3289 0.0065 0.1874; 0.5012 0.2357 0.1880; 0.3376 0.1518 0.4508; 0.5214 0.4033 0.4278; 0.3381 0.0085 0.6714; 0.5096 0.2665 0.6950; 0.3318 0.1683 0.9349; 0.5119 0.3999 0.9129; 0.3390 0.4641 0.1573; 0.4883 0.7757 0.1645; 0.3393 0.6831 0.4495; 0.4859 0.9314 0.4438; 0.2980 0.5296 0.7525; 0.5024 0.7633 0.7053; 0.3208 0.6783 0.9364; 0.5169 0.9376 0.9397; 0.6651 0.9964 0.1705; 0.8356 0.2251 0.1822; 0.6739 0.1632 0.4365; 0.8372 0.4163 0.4650; 0.6701 0.0049 0.6849; 0.8356 0.2463 0.6985; 0.6670 0.1470 0.9458; 0.8351 0.4139 0.9481; 0.6430 0.4904 0.1678; 0.8449 0.7588 0.1830; 0.6638 0.6640 0.4805; 0.8323 0.9153 0.4371; 0.6457 0.4810 0.7045; 0.8348 0.7541 0.6994; 0.6632 0.6672 0.9378; 0.8142 0.9289 0.9472"}}, "run_times": ["one phase's search with PET-MAD, and its r²SCAN+rVV10 relaxations in our DFT code, 2 runs (96 atoms): 200 to 215 s each on 8 vCPUs (Intel Xeon).", "r²SCAN+rVV10 relaxations and responses to fields and strains, for 1 phase, in our DFT code (96 atoms): 1,116 s on 16 vCPUs (Intel Xeon).", "the phases relaxed again in r²SCAN, in our DFT code, with steps from PET-MAD (96 atoms): 108 s on 8 vCPUs (Intel Xeon).", "r²SCAN relaxations and responses to fields and strains, for 1 phase, in our DFT code (96 atoms): 1,071 s on 16 vCPUs (Intel Xeon).", "the phases relaxed again in PBEsol, in our DFT code, with steps from PET-MAD (96 atoms): 46 s on 8 vCPUs (Intel Xeon).", "PBEsol relaxations and responses to fields and strains, for 1 phase, in our DFT code (96 atoms): 243 s on 16 vCPUs (AMD EPYC).", "the phases relaxed again in LDA, in our DFT code, with steps from PET-MAD (96 atoms): 50 s on 8 vCPUs (Intel Xeon).", "LDA relaxations and responses to fields and strains, for 1 phase, in our DFT code (96 atoms): 200 s on 16 vCPUs (AMD EPYC).", "HSE06 relaxations and responses to fields and strains, for 1 phase, in our DFT code (96 atoms): 3,446 s on 16 vCPUs (Intel Xeon)."]}